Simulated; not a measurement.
{"formula": "CsAg2ClF2", "space_group": "P2_1/m", "property": "electric field gradients and quadrupole couplings", "method": {"name": "r²SCAN+rVV10", "program": "dft", "known_error": "In our tests on 74 crystals, 83 quadrupole couplings of various elements lay typically 10% from the measured ones, and within 25% four times in five, though small ones can be far off."}, "notes": ["The gradients are for atoms at rest. Vzz is the tensor's principal value of largest size. A coupling is the size of eQVzz/h, for the isotope's tabulated quadrupole moment Q (Stone, IAEA, INDC(NDS)-0833, 2021). A site's number counts its element's sites in the structure's order.", "The remaining notes are on the crystal's structure and ground state.", "r²SCAN+rVV10 puts Cu's and Ag's filled d levels too high, so such a compound's gap is typically 1 to 2 eV too narrow, and can close."], "caution": "Some of these results are doubtful; see the notes after them.", "structure": {"cell": {"a": 6.059, "b": 5.507, "c": 9.018, "beta": 115.4}, "sites": [["Cs", "2e", 0.2154, 0.25, 0.3772], ["Ag", "4f", 0.4303, 0.0012, 0.8324], ["Cl", "2e", 0.1717, 0.25, 0.947], ["F", "2e", 0.5939, 0.25, 0.7006], ["F", "2e", 0.7353, 0.25, 0.3903]], "relaxed_in": "r²SCAN+rVV10", "starting_structure": "a calculated one from the Alexandria database"}, "values": {"sites": {"Cs": {"Vzz_1e21_V_per_m2": -3.27, "asymmetry": 0.88, "isotope": "133Cs", "quadrupole_coupling_size_MHz": 0.271, "highest_NQR_line_MHz": 0.053}, "Ag": {"Vzz_1e21_V_per_m2": 4.52, "asymmetry": 0.74}, "Cl": {"Vzz_1e21_V_per_m2": 7.3, "asymmetry": 0.28, "Vzz_axis": "along a", "isotope": "35Cl", "quadrupole_coupling_size_MHz": 14.4, "highest_NQR_line_MHz": 7.3}, "F1": {"Vzz_1e21_V_per_m2": -5.34, "asymmetry": 0.96}, "F2": {"Vzz_1e21_V_per_m2": 5.59, "asymmetry": 1.0}}}, "ground_state": {"method": "r²SCAN+rVV10", "program": "dft", "energy_above_hull_meV_per_atom": 112, "magnetic_order": "none"}, "notes_on_the_results": {"notes": ["By Löwdin's projections, Cl's p orbital along the axis of Vzz holds 1.76 electrons, and the two across it 1.85 each on average. These counts move charge from anions to cations, so they compare only between sites with like neighbours, and to about 0.03 electron. In our tests an imbalance of under 0.2 electron followed the gradient poorly.", "Where the asymmetry is near 1, Vzz's sign and axis say little.", "The remaining notes are on the crystal's structure and ground state.", "Started from a learned potential's guess instead, DFT relaxes the crystal into another form, with space group P2_1/m and 20.98 Å³ per atom, which is 19 meV per atom lower, and which the energy above the hull doesn't count."]}, "run_times": {"this_property": ["r²SCAN+rVV10 single point with electric field gradients (12 atoms, 144 k-points): 15 s on 16 vCPUs (Intel Xeon).", "r²SCAN+rVV10 single point (12 atoms, 144 k-points): 15 s on 16 vCPUs (Intel Xeon).", "Together these used 8.0 vCPU-minutes."]}}